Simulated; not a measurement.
{"material": "Pd(111) on B-ended Mo₂B(001) (CuAl₂ structure)", "family": "metal films on borides", "design": {"metal": "Pd(111)", "substrate": "Mo2B(001):B"}, "interface": "Pd(111) on B-ended Mo₂B(001) (CuAl₂ structure)", "metal_structure": "fcc", "model": "A clean film on a clean face, at 0 K. It is strained to a common cell with at least six of its atoms to a layer, and never to a smaller one or a multiple of that, even where the two lattices match, so it usually meets the face at many different sites. The work of adhesion is the work to part them, or twice the metal's surface energy if that is less. The contact angle follows from it by the Young–Dupré equation.", "method": "r²SCAN+rVV10 with PAW at 450 eV, in the DFT code. The learned potential PET-MAD searched for the face's reconstruction and the film's placing, and DFT relaxed the lowest that it found, with the ceramic's lower half held and the film's outer layers rigid. There is no dipole correction. Each material's crystal and surface energy, and an insulator's band edges, were calculated once beforehand, and aren't among this design's timed runs.", "check_against_measurements": {"summary": "The work of adhesion was compared with published wetting, mostly read at second hand (Samsonov 1973, Passerone 2006 and 2007, and others). Nearly all is of liquid drops, whose works were divided by 0.78, the median ratio of the liquids' measured tensions to the calculated surface energies. On 18 pairs, changes were 1.21 J/m² off, against 1.36 for predicting none. All 18 were calculated to wet fully, though 13 were measured at over 90°, perhaps on oxidised faces. Each value is then twice the metal's surface energy, whatever the substrate. With one disputed pair, Cu on TiB₂, the method is no better than predicting no change. The height is unchecked. Those pairs are all on TiB₂, ZrB₂ and HfB₂, so the other borides are unchecked, as are films of Sb, Bi and compounds.", "properties": {"work of adhesion": {"bar": "missed, with an error in a change of 1.21 J/m² where at most 0.45 was allowed, and 55% of signs right where 80% were needed", "least_change_taken_as_resolved": "1.3 J/m²"}}}, "warnings": ["This face's ending names its highest atoms, or an ionic crystal's highest cation, which needn't make up its whole outer plane."], "work_of_adhesion_J_per_m2": 3.78, "work_to_part_J_per_m2": 4.39, "work_to_part_before_sides_relax_J_per_m2": 4.6, "work_to_part_by_PET_MAD_J_per_m2": 3.8, "given_back_as_sides_relax_J_per_m2": {"film": 0.08, "ceramic": 0.14}, "contact_angle_degrees": 0, "metal_surface_energy_J_per_m2": 1.89, "ceramic_surface_energy_mean_of_both_faces_J_per_m2": 3.36, "first_layer_above_highest_ceramic_atom_angstrom": 1.56, "first_layer_to_nearest_ceramic_atom": {"Pd–Mo": {"least_angstrom": 2.7, "mean_angstrom": 2.77, "film_atoms": 14, "film_atoms_near_the_least": 14, "near_means_within_angstrom": 0.35}, "Pd–B": {"least_angstrom": 1.98, "mean_angstrom": 2.26, "film_atoms": 14, "film_atoms_near_the_least": 10, "near_means_within_angstrom": 0.35}}, "in_the_top_angstrom_of_a_cell_of_the_bare_face": "2 B and 4 Mo", "area_angstrom2": 91.7, "film_principal_strains": [0.0423, -0.0412], "angle_as_laid_between_film_shortest_in_plane_bond_and_face_shortest_repeat_degrees": 0.0, "k_mesh": [5, 2, 1], "crystals": ["Mo₂B is indexed in I4/mcm, with a = 5.530 Å, c = 4.740 Å, as DFT relaxed it. It started from the Crystallography Open Database's entry 1511240, which PET-MAD relaxed first."], "structure_relaxed_by_PET_MAD": {"cell_angstrom": [[5.53, 0.0, 0.0], [0.0, 16.59, 0.0], [0.0, 0.0, 27.293]], "elements": ["Mo", "Mo", "Mo", "Mo", "Mo", "Mo", "Mo", "Mo", "Mo", "Mo", "Mo", "Mo", "B", "B", "B", "B", "B", "B", "Mo", "Mo", "Mo", "Mo", "Mo", "Mo", "Mo", "Mo", "Mo", "Mo", "Mo", "Mo", "B", "B", "B", "B", "B", "B", "Mo", "Mo", "Mo", "Mo", "Mo", "Mo", "Mo", "Mo", "Mo", "Mo", "Mo", "Mo", "B", "B", "B", "B", "B", "B", "Mo", "Mo", "Mo", "Mo", "Mo", "Mo", "Mo", "Mo", "Mo", "Mo", "Mo", "Mo", "B", "B", "B", "B", "B", "B", "Pd", "Pd", "Pd", "Pd", "Pd", "Pd", "Pd", "Pd", "Pd", "Pd", "Pd", "Pd", "Pd", "Pd", "Pd", "Pd", "Pd", "Pd", "Pd", "Pd", "Pd", "Pd", "Pd", "Pd", "Pd", "Pd", "Pd", "Pd", "Pd", "Pd", "Pd", "Pd", "Pd", "Pd", "Pd", "Pd", "Pd", "Pd", "Pd", "Pd", "Pd", "Pd", "Pd", "Pd", "Pd", "Pd", "Pd", "Pd", "Pd", "Pd", "Pd", "Pd", "Pd", "Pd", "Pd", "Pd"], "positions_angstrom": [[3.636, 0.998, 5.507], [3.636, 6.528, 5.507], [3.636, 12.058, 5.507], [0.992, 1.898, 5.504], [0.992, 7.428, 5.504], [0.992, 12.958, 5.504], [1.894, 4.54, 5.502], [1.894, 10.07, 5.502], [1.894, 15.6, 5.502], [4.539, 3.633, 5.5], [4.539, 9.163, 5.5], [4.539, 14.693, 5.5], [2.765, 2.768, 6.698], [2.765, 8.298, 6.698], [2.765, 13.829, 6.698], [5.53, 16.589, 6.406], [5.53, 5.529, 6.406], [5.53, 11.059, 6.406], [0.936, 3.733, 7.783], [0.936, 9.263, 7.783], [0.936, 14.793, 7.783], [3.732, 4.594, 7.783], [3.732, 10.124, 7.783], [3.732, 15.654, 7.783], [4.595, 1.799, 7.784], [4.595, 7.329, 7.784], [4.595, 12.859, 7.784], [1.799, 0.935, 7.784], [1.799, 6.465, 7.784], [1.799, 11.995, 7.784], [2.765, 2.765, 8.983], [2.765, 8.295, 8.983], [2.765, 13.825, 8.983], [0.0, 0.0, 8.982], [0.0, 5.53, 8.982], [0.0, 11.06, 8.982], [3.702, 0.943, 10.186], [3.713, 6.463, 10.179], [3.707, 12.0, 10.226], [0.945, 1.835, 10.183], [0.95, 7.358, 10.192], [0.935, 12.876, 10.226], [1.826, 4.584, 10.191], [1.821, 10.122, 10.226], [1.815, 15.654, 10.185], [4.585, 3.697, 10.182], [4.596, 9.246, 10.22], [4.578, 14.761, 10.194], [-0.01, 0.028, 11.4], [0.01, 5.497, 11.406], [-0.001, 11.059, 11.511], [2.766, 2.764, 11.413], [2.78, 8.269, 11.421], [2.751, 13.848, 11.432], [0.925, 3.66, 12.528], [0.996, 9.222, 12.598], [0.847, 14.762, 12.489], [3.69, 4.594, 12.526], [3.695, 10.095, 12.572], [3.678, 15.709, 12.511], [4.605, 1.863, 12.52], [4.679, 7.359, 12.482], [4.532, 12.892, 12.608], [1.848, 0.925, 12.52], [1.86, 6.402, 12.502], [1.834, 12.023, 12.578], [2.764, 2.759, 13.348], [2.846, 8.178, 13.262], [2.677, 13.936, 13.282], [0.013, 0.04, 13.37], [-0.012, 5.497, 13.369], [0.0, 11.054, 13.415], [4.681, 15.739, 15.049], [7.435, 15.785, 14.83], [6.144, 18.17, 14.897], [4.939, 20.548, 14.908], [8.907, 18.128, 14.964], [7.704, 20.582, 14.969], [6.416, 22.957, 15.044], [5.178, 25.304, 14.932], [9.183, 22.921, 14.83], [7.989, 25.27, 15.141], [6.917, 27.571, 15.046], [5.926, 13.389, 14.923], [9.684, 27.705, 15.044], [8.655, 13.432, 15.15], [4.413, 14.255, 17.333], [7.148, 14.265, 17.277], [5.983, 16.633, 17.266], [4.748, 18.976, 17.236], [8.725, 16.603, 17.254], [7.512, 18.97, 17.251], [6.298, 21.326, 17.271], [5.067, 23.703, 17.27], [9.076, 21.337, 17.24], [7.855, 23.675, 17.301], [6.644, 26.062, 17.329], [5.526, 28.468, 17.297], [9.437, 26.084, 17.306], [8.272, 28.445, 17.321], [4.127, 12.667, 19.546], [6.892, 12.667, 19.546], [5.707, 15.037, 19.546], [4.522, 17.407, 19.546], [8.472, 15.037, 19.546], [7.287, 17.407, 19.546], [6.102, 19.777, 19.546], [4.917, 22.147, 19.546], [8.867, 19.777, 19.546], [7.682, 22.147, 19.546], [6.497, 24.517, 19.546], [5.312, 26.887, 19.546], [9.262, 24.517, 19.546], [8.077, 26.887, 19.546], [4.39, 15.827, 21.792], [7.155, 15.827, 21.792], [5.97, 18.197, 21.792], [4.785, 20.567, 21.792], [8.735, 18.197, 21.792], [7.55, 20.567, 21.792], [6.365, 22.937, 21.792], [5.18, 25.307, 21.792], [9.13, 22.937, 21.792], [7.945, 25.307, 21.792], [6.76, 27.677, 21.792], [5.575, 13.457, 21.792], [9.525, 27.677, 21.792], [8.34, 13.457, 21.792]]}, "structure_relaxed_by_DFT": {"cell_angstrom": [[5.53, 0.0, 0.0], [0.0, 16.59, 0.0], [0.0, 0.0, 27.293]], "elements": ["Mo", "Mo", "Mo", "Mo", "Mo", "Mo", "Mo", "Mo", "Mo", "Mo", "Mo", "Mo", "B", "B", "B", "B", "B", "B", "Mo", "Mo", "Mo", "Mo", "Mo", "Mo", "Mo", "Mo", "Mo", "Mo", "Mo", "Mo", "B", "B", "B", "B", "B", "B", "Mo", "Mo", "Mo", "Mo", "Mo", "Mo", "Mo", "Mo", "Mo", "Mo", "Mo", "Mo", "B", "B", "B", "B", "B", "B", "Mo", "Mo", "Mo", "Mo", "Mo", "Mo", "Mo", "Mo", "Mo", "Mo", "Mo", "Mo", "B", "B", "B", "B", "B", "B", "Pd", "Pd", "Pd", "Pd", "Pd", "Pd", "Pd", "Pd", "Pd", "Pd", "Pd", "Pd", "Pd", "Pd", "Pd", "Pd", "Pd", "Pd", "Pd", "Pd", "Pd", "Pd", "Pd", "Pd", "Pd", "Pd", "Pd", "Pd", "Pd", "Pd", "Pd", "Pd", "Pd", "Pd", "Pd", "Pd", "Pd", "Pd", "Pd", "Pd", "Pd", "Pd", "Pd", "Pd", "Pd", "Pd", "Pd", "Pd", "Pd", "Pd", "Pd", "Pd", "Pd", "Pd", "Pd", "Pd"], "positions_angstrom": [[3.636, 0.998, 5.507], [3.636, 6.528, 5.507], [3.636, 12.058, 5.507], [0.992, 1.898, 5.504], [0.992, 7.428, 5.504], [0.992, 12.958, 5.504], [1.894, 4.54, 5.502], [1.894, 10.07, 5.502], [1.894, 15.6, 5.502], [4.539, 3.633, 5.5], [4.539, 9.163, 5.5], [4.539, 14.693, 5.5], [2.765, 2.768, 6.698], [2.765, 8.298, 6.698], [2.765, 13.829, 6.698], [5.53, 16.589, 6.406], [5.53, 5.529, 6.406], [5.53, 11.059, 6.406], [0.936, 3.733, 7.783], [0.936, 9.263, 7.783], [0.936, 14.793, 7.783], [3.732, 4.594, 7.783], [3.732, 10.124, 7.783], [3.732, 15.654, 7.783], [4.595, 1.799, 7.784], [4.595, 7.329, 7.784], [4.595, 12.859, 7.784], [1.799, 0.935, 7.784], [1.799, 6.465, 7.784], [1.799, 11.995, 7.784], [2.765, 2.765, 8.983], [2.765, 8.295, 8.983], [2.765, 13.825, 8.983], [0.0, 0.0, 8.982], [0.0, 5.53, 8.982], [0.0, 11.06, 8.982], [3.71, 0.942, 10.158], [3.718, 6.464, 10.149], [3.709, 12.003, 10.19], [0.949, 1.832, 10.157], [0.95, 7.355, 10.164], [0.935, 12.877, 10.182], [1.827, 4.592, 10.157], [1.826, 10.122, 10.186], [1.819, 15.658, 10.147], [4.586, 3.703, 10.16], [4.602, 9.246, 10.179], [4.584, 14.767, 10.166], [-0.001, 0.033, 11.363], [0.01, 5.503, 11.369], [0.004, 11.064, 11.456], [2.77, 2.769, 11.375], [2.784, 8.277, 11.37], [2.756, 13.851, 11.378], [0.923, 3.662, 12.506], [0.988, 9.224, 12.566], [0.847, 14.756, 12.458], [3.674, 4.611, 12.504], [3.69, 10.11, 12.545], [3.679, 15.72, 12.488], [4.624, 1.875, 12.502], [4.693, 7.376, 12.457], [4.553, 12.905, 12.572], [1.87, 0.923, 12.498], [1.863, 6.405, 12.487], [1.845, 12.024, 12.551], [2.773, 2.764, 13.33], [2.847, 8.193, 13.219], [2.689, 13.939, 13.236], [0.027, 0.045, 13.366], [-0.014, 5.499, 13.372], [0.007, 11.063, 13.39], [4.654, 15.737, 15.02], [7.423, 15.788, 14.804], [6.154, 18.17, 14.875], [4.948, 20.54, 14.878], [8.919, 18.128, 14.942], [7.713, 20.583, 14.948], [6.459, 22.965, 15.025], [5.217, 25.3, 14.887], [9.218, 22.916, 14.806], [8.026, 25.271, 15.106], [6.938, 27.585, 15.007], [5.919, 13.399, 14.88], [9.695, 27.694, 15.012], [8.654, 13.436, 15.103], [4.407, 14.251, 17.286], [7.141, 14.266, 17.232], [5.972, 16.632, 17.229], [4.743, 18.981, 17.202], [8.713, 16.603, 17.219], [7.508, 18.974, 17.223], [6.299, 21.331, 17.237], [5.069, 23.715, 17.228], [9.081, 21.348, 17.207], [7.866, 23.686, 17.27], [6.647, 26.066, 17.278], [5.536, 28.474, 17.258], [9.446, 26.096, 17.268], [8.278, 28.454, 17.278], [4.105, 12.655, 19.492], [6.87, 12.655, 19.492], [5.685, 15.025, 19.492], [4.5, 17.395, 19.492], [8.45, 15.025, 19.492], [7.265, 17.395, 19.492], [6.08, 19.765, 19.492], [4.895, 22.135, 19.492], [8.845, 19.765, 19.492], [7.66, 22.135, 19.492], [6.475, 24.505, 19.492], [5.29, 26.875, 19.492], [9.24, 24.505, 19.492], [8.055, 26.875, 19.492], [4.368, 15.815, 21.738], [7.133, 15.815, 21.738], [5.948, 18.185, 21.738], [4.763, 20.555, 21.738], [8.713, 18.185, 21.738], [7.528, 20.555, 21.738], [6.343, 22.925, 21.738], [5.158, 25.295, 21.738], [9.108, 22.925, 21.738], [7.923, 25.295, 21.738], [6.738, 27.665, 21.738], [5.553, 13.445, 21.738], [9.503, 27.665, 21.738], [8.318, 13.445, 21.738]]}, "work_of_adhesion_is_capped": "The calculated work to part is larger than the metal's own work of cohesion, so the work of adhesion is the latter. The work to part is the interface's, and a margin of under about 0.1 J/m² doesn't settle which would break first.", "run_times": ["search of a film's placings with PET-MAD (128 atoms): 120 s on 16 vCPUs (Intel Xeon).", "r²SCAN+rVV10 relaxation of a slab, 5 runs (56 to 128 atoms): 52 to 379 s each on 16 vCPUs (AMD EPYC)."]}